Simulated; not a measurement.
{"formula": "Ni5As", "space_group": "C2/m", "property": "magnetocrystalline anisotropy and orbital moments", "method": {"name": "r²SCAN with spin–orbit coupling, in the projected form, by second variation, summed by tetrahedra, without the spins' canting", "program": "dft", "known_error": "On 20 ferromagnetic metals in our tests, given their measured structures and orders, it had the measured easy direction for 16 and the anisotropy constant within a factor of two for 10, but another order can reverse its sign. r²SCAN has no unique form for spins that can tilt. On 60 random magnets with small cells, in the DFT code but with smearing, older PAW data and coarser k-meshes, the spin–orbit part in its multicollinear form, which we trust less, differed from the projected form's by a median of 21%, and had the other sign for 6."}, "notes": ["The anisotropy field is 2K/M, the magnetic hardness is √(K/μ₀M²), and the bound on the energy product is for a coercivity as large as that field.", "The anisotropy is for 0 K, and includes the dipolar energy. We haven't tested the orbital moments against measurements.", "An element's sites are numbered as they come in the structure."], "caution": "The crystal's structure or ground state is in some doubt; see the notes after the results.", "structure": {"cell": {"a": 7.797, "b": 3.571, "c": 4.977, "beta": 108.48}, "sites": [["Ni", "2a", 0, 0, 0], ["Ni", "4i", 0.3286, 0, 0.6704], ["Ni", "4i", 0.3367, 0, 0.1646], ["As", "2c", 0, 0, 0.5]], "relaxed_in": "r²SCAN", "starting_structure": "a calculated one from the Alexandria database"}, "values": {"anisotropy_constant_MJ_per_m3": 0.52, "anisotropy_energy_meV_per_magnetic_atom": 0.043, "easy_axis": "[0.26 0 1]", "hard_axis": "b", "direction_is_clear_of_the_k_point_error": true, "anisotropy_field_T": 3.7, "magnetic_hardness_parameter": 2.28, "bound_on_the_energy_product_kJ_per_m3": 25, "spin_magnetisation_T": 0.36, "orbital_moments_μB": {"spins along [0.26 0 1]": {"Ni1": 0.04, "Ni2": 0.016, "Ni3": 0.04}, "spins along [1 0 −0.15]": {"Ni1": 0.031, "Ni2": 0.024, "Ni3": 0.026}}}, "ground_state": {"method": "r²SCAN", "program": "dft", "energy_above_hull_meV_per_atom": 64, "magnetic_order": "ferromagnetic", "kind_of_order_is_decided_in_this_method": false}, "notes_on_the_results": {"notes": ["Spin–orbit coupling is added to the collinear state by second variation. In r²SCAN the spin moments within atomic spheres are Ni1 0.52, Ni2 0.36, Ni3 0.47 μB.", "The easiest direction is [0.26 0 1]. Spins along [1 0 −0.15] cost 0.043 meV per magnetic atom more, and along b, the hardest, 0.048. The barrier between the first two is K = 0.52 MJ/m³, to within about 0.05 from the k-points and how they are summed.", "In meV per magnetic atom, the energy along [1 0 −0.15] less that along [0.26 0 1] is made of +0.0371 from spin–orbit coupling in second variation with smearing, +0.0060 from removing the smearing and −0.0003 from the dipolar fields between the atoms (without a sample's shape). Half the change in each element's spin–orbit energy is Ni +0.0387, As −0.0006. That splits what two elements cause together equally between them, and would add up to the first part if second order were exact.", "Orbital moments are means over a site's atoms, projected on orthogonalised (Löwdin) atomic orbitals, in second variation, and positive where parallel to the atom's spin.", "The dipolar part is summed over the spin density of the run without spin–orbit coupling. It leaves out each atom's field on itself, taking an atom to be all the points that lie nearest to it.", "In its projected form, r²SCAN sees the spin density only along the direction that is being tested, so a tilt of the spins away from that direction has no exchange field. Symmetry lets the spins cant when they lie along some of these directions. The projected form leaves out the energy of that canting, which can exceed the whole anisotropy, and reverse its sign.", "The finest k-mesh has 4,608 points. The directions' energies are summed on it by tetrahedra, which have no smearing but converge more slowly with the k-mesh. The density, the spin and orbital moments and the elements' shares have a Gaussian smearing of 0.1 eV. The PAW data and the cutoff, of 528 eV, are the defaults of the DFT code.", "The remaining notes are on the crystal's structure and ground state.", "The magnetic order is undecided, since the lowest states are too close to rank with confidence. DFT often gives a metal weak moments that the real one lacks, so this one's may not be real."]}, "run_times": {"this_property": ["r²SCAN single point (6 atoms, 576 k-points, spin-polarised): 20 s on 4 vCPUs (Intel Xeon).", "NumPy and SciPy, dipolar sum over the spin density: 3 s on 4 vCPUs (Intel Xeon).", "r²SCAN single point with force-theorem magnetic anisotropy, continued from the converged state (6 atoms, 576 k-points, 4,608-point k-mesh for the non-self-consistent bands, spin-polarised): 3.7 min on 4 vCPUs (Intel Xeon).", "Together these used 16 vCPU-minutes."]}}